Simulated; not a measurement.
{"title": "Ligand's removal by a reducing agent's fragment, on bare Mo(110): first SiMe₃Cl dissociates at its bond to Cl; and in this step the two parts join again and leave", "sort": "ligand's removal by a reducing agent's fragment", "process": "Steps of this sort occur in the reducing step of a metal's deposition. These molecules and this surface are one of many combinations that were calculated for comparison, and need not be a working process.", "equation": "Cl* + SiMe₃* → SiMe₃Cl", "notation": "A star marks what is bound to the surface. Me is methyl.", "surface": "bare Mo(110), carrying the product of SiMe₃Cl → SiMe₃* + Cl*. Its Si atom is bonded to three Mo of the face's own", "molecules": ["SiMe₃Cl, chlorotrimethylsilane"], "series": [{"series": "on several surfaces: first SiMe₃Cl dissociates at its bond to Cl; and in this step the two parts join again and leave", "what_changes": "the surface", "here": "bare Mo(110)"}, {"series": "on bare Mo(110): first SiMe₃L dissociates at its bond to L; and in this step the two parts join again and leave", "what_changes": "the ligand L", "here": "Cl"}, {"series": "on bare Mo(110): first a precursor of Si dissociates at its bond to Cl; and in this step the two parts join again and leave", "what_changes": "the rest of the precursor", "here": "SiMe₃Cl"}], "method": {"slab": "The slab was cut from the bulk crystal, with 4 atomic layers. The lowest 2 are held at the bulk's places. The cell has r²SCAN+rVV10's own lattice constants. For this record DFT relaxed all but the 32 held atoms of the slab's 78 (Mo₆₄SiC₃H₉Cl), in a periodic cell of 10.89 by 10.89 Å at 109° (1.12 nm²) that is 25 Å high.", "dft": "Plane-wave PAW DFT in our DFT code, with a cutoff of 510 eV (around which the plane waves fade out), a 3×3 mesh of k-points centred on Γ, Gaussian smearing of 0.2 eV and a dipole correction. Each gas is one molecule in a box, at the same cutoff. Structures were converged on r²SCAN+rVV10's own forces, to 0.03 eV/Å unless a doubt says otherwise, by our optimiser, in which a learned potential only chooses the next point. Each energy is then a single point with a search for lower electronic states, magnetic ones included. The values in rev-vdW-DF2 and RPBE are such single points on r²SCAN+rVV10's structures, and not those methods' own minima or saddles. RPBE has no dispersion term, so can put a state that dispersion binds, as it does a large adsorbed molecule, far too high.", "search": "Paths were searched with the potential PET-MAD (PET-MAD-S 1.6, learned from r²SCAN without spin), with D3(BJ) added. From 1 choice of reacting atoms it relaxed 195 poses with the bonds half made, tried to climb from 7 of them to saddles, and drove the bonds from 20 other starts, and found 21 paths, repeats included. A second learned potential made 69 further searches for saddles. 2 of the lowest paths were then tried in DFT. The record gives one that runs downhill from the gas if there is one, and otherwise the lowest, preferring those without side reactions. Each saddle has a negative curvature in DFT, and was followed down on both sides. A lower path, or another reaction altogether, may exist.", "zero_point_terms": "They are harmonic, from the vibrations of 20 atoms at and around the reacting bonds, with all the others held. Each is for r²SCAN+rVV10's own states, and needn't suit a method whose value is between others.", "warnings": "The optimiser's points go through the program's interface for dynamics, which can warn of a trajectory's energy whenever the search jumps to an unrelated structure. A real change of electronic state at a given structure shows against its single point, and is then listed as a doubt."}, "known_errors": ["This sort of step hasn't been checked against measurements. Where 17 of our saddles' energies from the gas were set against experiments, mostly for small molecules on silicon and metals, r²SCAN+rVV10 was off by 0.38 eV on average (70% of their mean size), and too low in 16. On the same structures the error was 0.30 eV (55%) in rev-vdW-DF2, 0.28 eV (51%) in RPBE.", "In 97 random steps of this kind, searched with one potential, a second search with twice the tries found a path more than 0.1 eV lower, or one with no barrier, in 16, where barriers averaged 0.9 eV. Three slower ones hadn't ended, and neither search can find a mechanism that wasn't among its routes.", "On our structures, mostly of non-metals, VASP's single points repeated 133 of r²SCAN+rVV10's barriers to 0.008 eV on average (1% of their mean size), and 159 reaction energies to 0.012 eV (1%). A finer k-mesh moved such values by under 0.01 eV on average (under 1%), and by 0.17 eV at most.", "Energies are electronic ones, extrapolated to no smearing, with no zero-point, thermal or entropy terms and no spin–orbit coupling. They hold for this slab and coverage, and the slab's size wasn't varied for this case."], "reacting_bonds": {"site_and_mechanism": "from neighbouring sites", "bonds_to_form": ["Si65–Cl78"], "bonds_free_to_break_or_stay": ["Si65–Mo53", "Si65–Mo56", "Si65–Mo57", "Cl78–Mo51", "Cl78–Mo52", "Cl78–Mo63", "C66–Mo57", "C70–Mo56"]}, "outcome": "One saddle was found on the path. The path's largest rise is from the surface before the step to the products apart.", "values": [{"quantity": "barrier", "definition": "The energy of the saddle less that of the surface before the step.", "eV": {"r²SCAN+rVV10": 2.38, "rev-vdW-DF2": 2.13, "RPBE": 1.76}, "agreement": "The slab's 2 methods with dispersion span 0.25 eV, or 11% of r²SCAN+rVV10's value.", "zero_point_term_to_add_eV": {"r²SCAN+rVV10": 0.01}}, {"quantity": "reverse barrier", "definition": "The energy of the saddle less that of the path's end.", "eV": {"r²SCAN+rVV10": 0.52, "rev-vdW-DF2": 0.44, "RPBE": 0.61}, "agreement": "The slab's 2 methods with dispersion span 0.08 eV, or 15% of r²SCAN+rVV10's value.", "zero_point_term_to_add_eV": {"r²SCAN+rVV10": -0.02}}, {"quantity": "largest rise", "definition": "Each method's own largest rise from one state to a later one, between the reactants and the products, among the states that it calculated. In r²SCAN+rVV10 it's from the surface before the step to the products apart.", "eV": {"r²SCAN+rVV10": 2.65, "rev-vdW-DF2": 2.35, "RPBE": 1.76}, "agreement": "The slab's 2 methods with dispersion span 0.30 eV, or 11% of r²SCAN+rVV10's value.", "zero_point_term_to_add_eV": {"r²SCAN+rVV10": 0.03}}, {"quantity": "reaction energy", "definition": "The energy of the products apart less that of the surface before the step. It's negative where the step releases energy. The surface after was relaxed from this path's end, and may not be in its lowest form.", "eV": {"r²SCAN+rVV10": 2.65, "rev-vdW-DF2": 2.35, "RPBE": 0.82}, "agreement": "The slab's 2 methods with dispersion agree on the sign, and span 0.30 eV, or 11% of r²SCAN+rVV10's value. RPBE, without dispersion, has the same sign as r²SCAN+rVV10.", "zero_point_term_to_add_eV": {"r²SCAN+rVV10": 0.03}}, {"quantity": "reaction energy before anything leaves", "definition": "The energy of the path's end less that of the surface before the step.", "eV": {"r²SCAN+rVV10": 1.87, "rev-vdW-DF2": 1.69, "RPBE": 1.15}, "agreement": "The slab's 2 methods with dispersion agree on the sign, and span 0.18 eV, or 10% of r²SCAN+rVV10's value. RPBE, without dispersion, has the same sign as r²SCAN+rVV10.", "zero_point_term_to_add_eV": {"r²SCAN+rVV10": 0.03}}, {"quantity": "desorption energy of what leaves", "definition": "The energy of the products apart less that of the path's end. It includes the surface's relaxation afterwards, and no barrier to it was searched for.", "eV": {"r²SCAN+rVV10": 0.78, "rev-vdW-DF2": 0.66, "RPBE": -0.32}, "agreement": "The slab's 2 methods with dispersion agree on the sign, and span 0.12 eV, or 15% of r²SCAN+rVV10's value. RPBE, without dispersion, has the opposite sign to r²SCAN+rVV10.", "zero_point_term_to_add_eV": {"r²SCAN+rVV10": 0.0}}], "rate_constants": {"about": "log₁₀ of rates in s⁻¹ over one saddle at one site, by harmonic transition-state theory. Each takes its method's energies, and r²SCAN+rVV10's quantum vibrations of the atoms that the zero-point terms cover, with those under 50 cm⁻¹ raised to that. The spread is that of the methods with dispersion. It isn't the whole error, since tunnelling, other paths, anharmonic motion and the other atoms' entropy are left out. None is given where a barrier is too low for the theory, or from a molecule that the method binds by under 3kT. They haven't been checked against measurements, and aren't rates of growth or etching.", "tables": [{"of": "From the surface before the step over the saddle. The products lie above this saddle, so the whole step can be far slower.", "rates": [{"celsius": 100, "log10_per_second": {"r²SCAN+rVV10": -18.6, "rev-vdW-DF2": -15.1, "RPBE": -10.2}, "spread_in_decades": 3.5}, {"celsius": 200, "log10_per_second": {"r²SCAN+rVV10": -11.7, "rev-vdW-DF2": -8.9, "RPBE": -5.0}, "spread_in_decades": 2.8}, {"celsius": 300, "log10_per_second": {"r²SCAN+rVV10": -7.1, "rev-vdW-DF2": -4.9, "RPBE": -1.6}, "spread_in_decades": 2.2}, {"celsius": 400, "log10_per_second": {"r²SCAN+rVV10": -4.0, "rev-vdW-DF2": -2.0, "RPBE": 0.7}, "spread_in_decades": 2.0}]}, {"of": "Backwards from the path's end over the saddle. The molecule can desorb instead, so this doesn't rank gases by how readily they react.", "rates": [{"celsius": 100, "log10_per_second": {"r²SCAN+rVV10": 5.5, "rev-vdW-DF2": 6.6, "RPBE": null}, "spread_in_decades": 1.1}, {"celsius": 200, "log10_per_second": {"r²SCAN+rVV10": 6.9, "rev-vdW-DF2": 7.8, "RPBE": null}, "spread_in_decades": 0.9}, {"celsius": 300, "log10_per_second": {"r²SCAN+rVV10": 7.9, "rev-vdW-DF2": 8.6, "RPBE": null}, "spread_in_decades": 0.7}, {"celsius": 400, "log10_per_second": {"r²SCAN+rVV10": 8.5, "rev-vdW-DF2": 9.1, "RPBE": null}, "spread_in_decades": 0.6}]}]}, "notes": ["A separate search over sites and conformers found no product of this equation alone that lies more than 0.05 eV below this path's."], "states": {"about": "All of these are r²SCAN+rVV10's, unless a key names another method. An atom's number is its place in the cell, and a bonded neighbour is any atom within about 1.3 times the sum of the covalent radii, which at a saddle can be a mere contact. Energies count from the surface before the step, with any arriving gas far away. An imaginary wavenumber is from DFT's curvature along a direction that the optimiser's model gave, so its size is a lower limit. Where a molecule has no bound empty level, its LUMO is a state of its box. A d band's centre is taken from 10 eV below the Fermi level to 5 eV above. The dipole is the whole cell's, and is positive where its positive end is on top.", "in_order": [{"state": "the surface before the step", "is": "a minimum", "energy_eV": 0.0, "lengths_Å": {"Si65–Cl78": 4.77, "Si65–Mo53": 2.63, "Si65–Mo56": 2.75, "Si65–Mo57": 2.74, "Cl78–Mo51": 2.5, "Cl78–Mo52": 2.59, "Cl78–Mo63": 2.58, "C66–Mo57": 2.62, "C70–Mo56": 2.64}, "bonded_neighbours_Å": {"Mo51": "Cl78 2.50, 10 Mo at 2.64 to 3.16", "Mo52": "Cl78 2.59, 10 Mo at 2.65 to 3.16", "Mo53": "Si65 2.63, 10 Mo at 2.65 to 3.16", "Mo56": "H72 2.13, C70 2.64, 10 Mo at 2.71 to 3.16, Si65 2.75", "Mo57": "H68 2.12, C66 2.62, 10 Mo at 2.72 to 3.17, Si65 2.74", "Mo63": "Cl78 2.58, 10 Mo at 2.67 to 3.14", "Si65": "C74 1.89, C70 1.92, C66 1.92, Mo53 2.63, Mo57 2.74, Mo56 2.75", "C66": "H69 1.09, H67 1.09, H68 1.13, Si65 1.92, Mo57 2.62", "C70": "H73 1.09, H71 1.09, H72 1.13, Si65 1.92, Mo56 2.64", "Cl78": "Mo51 2.50, Mo63 2.58, Mo52 2.59"}, "bader_charges_e": {"Mo51": 0.14, "Mo52": 0.13, "Mo53": 0.06, "Mo56": 0.14, "Mo57": 0.14, "Mo63": 0.1, "Si65": 1.84, "C66": -0.78, "C70": -0.78, "Cl78": -0.66}, "work_function_eV": 4.01, "d_band_centres_from_the_fermi_level_eV": {"Mo51": -0.41, "Mo52": -0.42, "Mo53": -0.47, "Mo56": -0.49, "Mo57": -0.49, "Mo63": -0.43}, "dipole_e_Å": 0.51}, {"state": "the path's start", "is": "a minimum", "energy_eV": 0.01, "lengths_Å": {"Si65–Cl78": 4.34, "Si65–Mo53": 4.54, "Si65–Mo56": 2.64, "Si65–Mo57": 4.11, "Cl78–Mo51": 2.51, "Cl78–Mo52": 2.58, "Cl78–Mo63": 2.58, "C66–Mo57": 4.05, "C70–Mo56": 3.98}, "other_bonds_since_the_reactants": "Mo55–Si65, Mo55–C70, Mo55–H73, Mo60–Si65, Mo60–C66 and Mo60–H68 formed, and Mo56–H72 and Mo57–H68 parted"}, {"state": "the saddle", "is": "a saddle", "energy_eV": 2.38, "lengths_Å": {"Si65–Cl78": 2.46, "Si65–Mo53": 4.99, "Si65–Mo56": 3.54, "Si65–Mo57": 5.27, "Cl78–Mo51": 2.55, "Cl78–Mo52": 2.54, "Cl78–Mo63": 3.49, "C66–Mo57": 4.22, "C70–Mo56": 4.66}, "angles_deg": {"Mo53–Si65–Cl78": 66, "Mo56–Si65–Cl78": 65, "Mo57–Si65–Cl78": 93, "Mo51–Cl78–Si65": 109, "Mo52–Cl78–Si65": 124, "Mo63–Cl78–Si65": 159}, "imaginary_wavenumber_per_cm": 162, "bonded_neighbours_Å": {"Mo51": "Cl78 2.55, 10 Mo at 2.66 to 3.17", "Mo52": "Cl78 2.54, 10 Mo at 2.67 to 3.16", "Mo53": "10 Mo at 2.65 to 3.16", "Mo56": "10 Mo at 2.62 to 3.15", "Mo57": "10 Mo at 2.64 to 3.13", "Mo63": "10 Mo at 2.61 to 3.16", "Si65": "C70 1.86, C74 1.87, C66 1.88, Cl78 2.46", "C66": "H69 1.09, H68 1.09, H67 1.10, Si65 1.88", "C70": "H72 1.09, H73 1.09, H71 1.10, Si65 1.86", "Cl78": "Si65 2.46, Mo52 2.54, Mo51 2.55"}, "bader_charges_e": {"Mo51": 0.11, "Mo52": 0.11, "Mo53": -0.08, "Mo56": -0.05, "Mo57": -0.07, "Mo63": -0.05, "Si65": 2.59, "C66": -0.77, "C70": -0.79, "Cl78": -0.71}, "work_function_eV": 3.77, "dipole_e_Å": 0.67, "other_bonds_since_the_reactants": "Mo56–H72 and Mo57–H68 parted"}, {"state": "the path's end", "is": "a minimum", "energy_eV": 1.87, "lengths_Å": {"Si65–Cl78": 2.18, "Si65–Mo53": 5.53, "Si65–Mo56": 4.32, "Si65–Mo57": 6.22, "Cl78–Mo51": 2.67, "Cl78–Mo52": 2.78, "Cl78–Mo63": 3.34, "C66–Mo57": 4.61, "C70–Mo56": 5.0}, "bonded_neighbours_Å": {"Mo51": "10 Mo at 2.67 to 3.17, Cl78 2.67", "Mo52": "10 Mo at 2.66 to 3.17, Cl78 2.78", "Mo53": "10 Mo at 2.64 to 3.17", "Mo56": "10 Mo at 2.61 to 3.16", "Mo57": "10 Mo at 2.64 to 3.12", "Mo63": "10 Mo at 2.59 to 3.16", "Si65": "C66 1.85, C70 1.85, C74 1.86, Cl78 2.18", "C66": "H69 1.09, H67 1.10, H68 1.10, Si65 1.85", "C70": "H72 1.09, H71 1.09, H73 1.09, Si65 1.85", "Cl78": "Si65 2.18, Mo51 2.67, Mo52 2.78"}, "bader_charges_e": {"Mo51": 0.06, "Mo52": 0.03, "Mo53": -0.08, "Mo56": -0.04, "Mo57": -0.07, "Mo63": -0.05, "Si65": 2.91, "C66": -0.82, "C70": -0.8, "Cl78": -0.81}, "work_function_eV": 3.39, "dipole_e_Å": 0.9, "other_bonds_since_the_reactants": "Mo56–H72 and Mo57–H68 parted"}, {"state": "the surface after the step", "is": "a minimum", "bonded_neighbours_Å": {"Mo51": "10 Mo at 2.65 to 3.14", "Mo52": "10 Mo at 2.65 to 3.14", "Mo53": "10 Mo at 2.65 to 3.14", "Mo56": "10 Mo at 2.65 to 3.14", "Mo57": "10 Mo at 2.65 to 3.14", "Mo63": "10 Mo at 2.65 to 3.14"}, "bader_charges_e": {"Mo51": -0.07, "Mo52": -0.07, "Mo53": -0.07, "Mo56": -0.07, "Mo57": -0.07, "Mo63": -0.07}, "work_function_eV": 4.74, "dipole_e_Å": 0.08}, {"state": "the leaving gas", "is": "a molecule of SiC₃H₉Cl", "lengths_Å": {"Si65–Cl78": 2.08}, "bonded_neighbours_Å": {"Si65": "C70 1.86, C74 1.86, C66 1.86, Cl78 2.08", "C66": "H67 1.09, H68 1.09, H69 1.09, Si65 1.86", "C70": "H73 1.09, H72 1.09, H71 1.09, Si65 1.86", "Cl78": "Si65 2.08"}, "bader_charges_e": {"Si65": 2.96, "C66": -0.75, "C70": -0.75, "Cl78": -0.81}, "homo_lumo_gap_eV": {"r²SCAN+rVV10": 7.08}}]}, "structures": {"about": "Positions in Å of the reacting groups and the atoms that hold them, with the vacuum along +z. The slab is periodic in its plane, so two bonded atoms may be printed a cell apart. The minima and saddles are r²SCAN+rVV10's.", "the path's start": "Mo51 5.49 -0.05 12.61; Mo52 4.52 2.58 12.62; Mo53 6.35 5.13 12.58; Mo55 8.15 0.00 12.71; Mo56 7.26 2.58 12.59; Mo57 9.05 5.16 12.58; Mo60 9.98 2.58 12.71; Mo63 2.70 0.02 12.62; Si65 8.44 1.76 14.80; C66 10.17 2.40 15.32; H67 10.67 1.61 15.88; H68 10.96 2.73 14.59; H69 10.03 3.28 15.95; C70 8.36 -0.09 15.32; H71 9.24 -0.30 15.93; H72 7.45 -0.24 15.90; H73 8.36 -0.95 14.59; C74 7.29 2.61 16.04; H75 7.63 2.36 17.06; H76 7.33 3.70 15.93; H77 6.26 2.29 15.94; Cl78 4.19 0.89 14.53", "the saddle": "Mo51 5.49 -0.02 12.62; Mo52 4.49 2.59 12.63; Mo53 6.36 5.14 12.59; Mo55 8.18 0.01 12.60; Mo56 7.29 2.57 12.57; Mo57 9.06 5.15 12.58; Mo60 10.00 2.56 12.60; Mo63 2.70 -0.01 12.56; Si65 7.21 1.56 15.96; C66 8.80 2.55 15.89; H67 9.18 2.57 16.92; H68 9.55 2.07 15.26; H69 8.65 3.58 15.56; C70 7.55 -0.24 16.27; H71 8.00 -0.32 17.27; H72 6.65 -0.85 16.25; H73 8.26 -0.66 15.55; C74 6.21 2.34 17.33; H75 6.85 2.47 18.21; H76 5.85 3.33 17.04; H77 5.35 1.74 17.62; Cl78 5.07 1.31 14.75", "the path's end": "Mo51 5.49 -0.01 12.64; Mo52 4.50 2.57 12.62; Mo53 6.35 5.15 12.59; Mo55 8.18 0.00 12.58; Mo56 7.29 2.58 12.56; Mo57 9.08 5.14 12.59; Mo60 10.00 2.56 12.58; Mo63 2.69 -0.02 12.55; Si65 6.21 1.29 16.54; C66 7.29 2.71 16.08; H67 7.96 2.96 16.91; H68 7.93 2.48 15.22; H69 6.71 3.61 15.84; C70 7.08 -0.34 16.61; H71 7.81 -0.33 17.43; H72 6.39 -1.16 16.78; H73 7.62 -0.55 15.68; C74 5.14 1.63 18.01; H75 5.76 1.74 18.90; H76 4.57 2.55 17.87; H77 4.43 0.82 18.18; Cl78 4.72 1.08 14.96"}, "run_times": ["search for the lowest product with the learned potential PET-MAD and D3(BJ), 2 runs (78 atoms): 104 to 240 s each on 16 vCPUs (AMD EPYC).", "first guesses at the step's saddles with the learned potential PET-MAD and D3(BJ), 2 runs (78 atoms): 209 to 391 s each on 16 vCPUs (AMD EPYC, Intel Xeon).", "relaxations with a learned potential, and not DFT, 2 runs (64 to 78 atoms): 3 to 20 s each on one shared H100.", "checks of the proposed structures with the learned potential PET-MAD and D3(BJ), 2 runs (78 atoms): 16 to 72 s each on 8 vCPUs (AMD EPYC).", "r²SCAN+rVV10 relaxation in our DFT code, with the learned potential PET-MAD choosing the steps, 9 runs (64 to 78 atoms): 86 to 277 s each on 16 vCPUs (AMD EPYC).", "r²SCAN+rVV10 single point in our DFT code, with a search for lower electronic states, 12 runs (64 to 78 atoms): 503 to 861 s each on 16 vCPUs (AMD EPYC).", "r²SCAN+rVV10 relaxation of a molecule in our DFT code, with the learned potential PET-MAD choosing the steps, 3 runs (14 atoms): 22 to 39 s each on 8 vCPUs (AMD EPYC).", "r²SCAN+rVV10 single point of a molecule in our DFT code, with a search for lower electronic states, 3 runs (14 atoms): 30 to 46 s each on 8 vCPUs (AMD EPYC).", "search for the step's paths with the learned potential PET-MAD and D3(BJ) (78 atoms): 2,452 s on 16 vCPUs (AMD EPYC).", "searches for saddles and their ends with a learned potential, and not DFT, 2 runs (78 atoms): 4 to 244 s each on one shared H100.", "r²SCAN+rVV10 search for saddles and their ends in our DFT code, with the learned potential PET-MAD choosing the steps (78 atoms): 2,048 s on 16 vCPUs (AMD EPYC).", "rev-vdW-DF2 single point of a molecule in our DFT code, with a search for lower electronic states (14 atoms): 35 s on 8 vCPUs (AMD EPYC).", "RPBE single point of a molecule in our DFT code, with a search for lower electronic states (14 atoms): 21 s on 8 vCPUs (AMD EPYC).", "rev-vdW-DF2 single point in our DFT code, with a search for lower electronic states (78 atoms): 426 s on 16 vCPUs (AMD EPYC).", "RPBE single point in our DFT code, with a search for lower electronic states (78 atoms): 463 s on 16 vCPUs (AMD EPYC).", "rev-vdW-DF2 single points on 3 structures in our DFT code, with a search for lower electronic states (78 atoms): 1,445 s on 16 vCPUs (AMD EPYC).", "RPBE single points on 3 structures in our DFT code, with a search for lower electronic states (78 atoms): 1,102 s on 16 vCPUs (AMD EPYC).", "r²SCAN+rVV10 force constants by finite differences in our DFT code, 4 runs (64 to 78 atoms): 1,333 to 5,979 s each on 16 vCPUs (AMD EPYC, Intel Xeon).", "r²SCAN+rVV10 force constants by finite differences in our DFT code (14 atoms): 487 s on 8 vCPUs (AMD EPYC)."]}